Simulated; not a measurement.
{"defect": "interstitial F", "place": "8.2 Å from the electrode's outer plane at interface 1, in the amorphous SiO₂", "stack": "amorphous SiO₂ between Ru(0001) electrodes with 1.1 more O per nm²", "series": ["Interstitial F, in a stack of amorphous SiO₂ between Ru(0001) electrodes with 1.1 more O per nm², by its depth", "Interstitials in the middle of the oxide, in a stack of amorphous SiO₂ between Ru(0001) electrodes with 1.1 more O per nm², by the element", "Interstitial F in the middle of the oxide, for amorphous SiO₂ between electrodes, by the electrode"], "model": "The clean cell has 185 atoms and an area of 95 Å², with sides of 9.8 and 9.8 Å. It repeats the electrode and the oxide with no vacuum, so it's a shorted capacitor with two interfaces, whose outer planes of metal are 21.1 Å apart. The electrode is 5 atomic planes of hcp Ru(0001). It has r²SCAN's lattice. The oxide has 1 O atom beyond its formula for each interface. The learned potential PET-MAD melted the oxide and cooled it over 19 ps to its bulk's density, with springs that kept the electrode whole, the silica fully bonded and the layers from mixing. r²SCAN took the lowest of 2 such stacks, tried 14 local disturbances on it (none of the last round lowered it by over 0.06 eV), and relaxed its atoms and period. A later switch of two bonds lowered it by 0.7 eV, and is included. It is one model, and a real interface has many structures. A barrier comes from a straight line through the oxide's inner potentials, extended towards the metal, though in a glass they can bend. ", "method": "Plane-wave PAW DFT, with waves that fade out about a cutoff of 510 eV and end at 561, a shifted 2×2×1 k-mesh and 0.2 eV of Gaussian smearing, extrapolated to none. The meta-GGA r²SCAN and the screened hybrid HSE06 each relaxed all the atoms, and the meta-GGA LAK is a single point on r²SCAN's structures. Each functional's last run had a search for lower electronic states, and a free spin unless a note says otherwise. A hybrid gives the oxide the widest gap of these, and is the least suited to the metal. The learned potential PET-MAD relaxed 57 starts at this site. r²SCAN relaxed 6 of the resulting forms, and then the lowest with its ions moved as for a higher and a lower charge. HSE06 began from r²SCAN's lowest, from any near rival of another charge, and with those moves if a level lay near the Fermi level. Before r²SCAN's lowest form was chosen, another learned potential relaxed 64 distortions of the best so far, and r²SCAN relaxed 2 of the new forms that it gave. The lattice is the clean stack's. Every formation energy includes r²SCAN's step to a 4×4×1 mesh, which is +0.01 eV. The oxide's band edges are its bulk's in the same functional, lined up by the potential at its inner atoms. A glass's lie in the tails of its bands. The cell is neutral, so any charge on the defect comes from the electrodes, whose Fermi level sets it. Every value is for this cell's 10.5 × 10¹³ defects per cm², with no correction to a lone defect. Inside the oxide that density favours smaller charges, lowers a positive defect's levels and raises a negative one's. No value has vibrations or temperature.", "known_errors": "Against 10 measured barriers for electrons, in stacks with stoichiometric interfaces, HSE06 was 1.34 eV off on average (42% of their size), mostly too low. That failed our check, as it did no better between like cases than predicting no change. Against 8 measured barriers for electrons, in stacks with oxidised interfaces, HSE06 was 0.80 eV off on average (25% of their size), mostly too low. That failed our check, as it did no better between like cases than predicting no change. A defect's shift of the barrier had the measured sign in 9 of 9 cases in HSE06, as a median over sites, though 7 of those medians were under 0.1 eV. No formation energy or size of a shift was checked. Where this model's barriers differ from a real gate's, a defect inside the oxide can take another charge there, and its energy differs by about its charge times that. In r²SCAN, doubling the cell's area (at one k-point) lowered the formation energies of charged defects inside the oxide by 0.07 to 0.21 eV in HfO₂ (four cases, averaging 3.5% of their mean size) and by 0.4 to 0.5 eV in SiO₂ (three, 23%). It moved two in amorphous Al₂O₃ by −0.1 and +0.7 eV, the second of which had rebuilt the small cell's glass, and two at an interface by up to 0.06 eV. A harder search, from other random starts, agreed within 0.02 eV in 22 of 23 sampled cases, and lowered one O vacancy in a glass by 1.4 eV (23%). Both used only PET-MAD. Further starts from another learned potential lowered 5 of 50 cases by over 0.1 eV, by a median of 0.4 eV (19%) and up to 4.8, and the method says whether this case had those. No search annealed, so a lower form can still be missed, above all in a glass.", "notes": ["In r²SCAN O169 and O178 have moved in a chain, so in effect one O has left its site, 7.8 Å from the electrode's outer plane at interface 1, in the amorphous SiO₂, for a place 4.1 Å away and 5.8 Å from the electrode's outer plane at interface 1, in the amorphous SiO₂. So the values are of the defect together with that rearrangement.", "By a continuum model that is good to about a factor of two, with a charge of −1 its periodic copies raise the formation energy by roughly 0.4 eV, against a lone defect's between the same electrodes.", "With a free spin HSE06 makes a false magnet of this electrode (0.32 μB on its average atom), so its values here have no spin.", "Only places within 3 to 4 Å of one void were tried, and in a glass a search from 1 Å away has ended half an eV apart."], "conventions": "A formation energy exchanges atoms with F₂ molecules. Edges and peaks count from the Fermi level, and the near atoms' places from the defect, with z rising through the oxide from interface 1 to 2. The barrier runs from the Fermi level to the oxide's conduction edge, and HSE06's is for its own relaxed stack. The bands' shift fades towards a far electrode because the two are shorted. A peak is one in the density of Kohn–Sham states on the oxide's atoms near the defect, between −5 and +2.8 eV, and isn't a charge transition level. An orbital of both spins that lay wholly on those atoms would count as two states. The defect's charge state counts from the clean site, and is inferred from the count of electrons, the spin and the electrode's gain of Bader electrons, where those agree. Other charge states are given if they were found within 0.7 eV in r²SCAN, or 0.35 in HSE06. The electrode's gain is a tenth to four fifths of the charge, since the oxide's polarisation offsets part of it, and its outer layer can take part.", "formation_energy_eV": {"HSE06": -2.35, "LAK": -3.1, "r²SCAN": -2.85}, "inferred_charge_state": {"HSE06": "−1", "LAK": "not clear", "r²SCAN": "not clear"}, "electron_barrier_of_the_clean_interface_eV": {"HSE06": 3.32, "LAK": 2.76, "r²SCAN": 3.07}, "agreement_of_the_functionals": {"formation_energy": "the same sign in all, with a spread of 0.75 eV, or 27% of its mean size"}, "relaxed_structure": {"HSE06": {"bonds_angstrom": {"F186": {"Si153": 1.57}}, "broken_bonds_angstrom": {"Si153–O178": 4.18}, "largest_move_of_a_host_atom_angstrom": {"within 5 Å": 1.96, "beyond": 2.46}, "near_atoms_angstrom": {"F186": [0.0, 0.0, 0.0], "Si153": [-1.26, 0.13, -0.93], "O86": [-0.71, 0.74, -2.31], "O148": [-2.26, 1.15, -0.17], "O169": [-2.06, -1.22, -1.16], "O170": [-1.02, -1.66, 1.9], "O109": [2.51, 0.0, 1.32], "O164": [2.69, 0.52, -1.32], "O78": [-0.04, -2.65, -1.79], "Si102": [3.2, 0.91, 0.16], "O143": [0.84, -3.28, 0.61], "Si117": [-0.63, -3.13, 1.29], "Si116": [-1.67, -2.8, -1.46], "Si122": [0.35, 1.12, -3.44], "O160": [2.79, 2.42, 0.57], "Si130": [-2.41, -1.22, 2.61], "Si101": [1.02, -3.55, -0.99]}}, "r²SCAN": {"bonds_angstrom": {"F186": {"Si153": 1.58}}, "broken_bonds_angstrom": {"Si153–O178": 4.2}, "largest_move_of_a_host_atom_angstrom": {"within 5 Å": 2.5, "beyond": 0.22}}}, "other_minima_without_the_electronic_search": {"r²SCAN": [{"eV_higher": 0.72, "bonded_to": "one Si"}, {"eV_higher": 1.37, "bonded_to": "one Si"}]}, "electrons": {"HSE06": {"oxide_edges_nearest_the_defect_in_the_clean_stack_eV": {"valence": -4.18, "conduction": 3.3}, "those_edges_as_the_layer_of_defects_shifts_them_eV": {"valence": -2.64, "conduction": 4.83}, "peaks_that_it_adds_in_that_gap": [{"eV": -1.92, "state": "filled", "states_on_the_near_atoms": 0.5, "mostly_on": ["Si116", "O78", "O169"]}, {"eV": -0.27, "state": "filled", "states_on_the_near_atoms": 0.5, "mostly_on": ["Si116", "O78", "O169"]}], "bader_electrons_gained_by_the_electrode": -0.5, "bader_charges": {"F186": -0.87, "Si153": 3.35}, "their_changes_from_the_clean_stack": {"Si153": 0.04}, "shift_of_the_oxide's_bands_eV_by_distance_from_that_interface": {"5 Å": 1.39, "9 Å": 1.55, "12 Å": 1.25, "15 Å": 0.76, "17 Å": 0.42}}, "LAK": {"oxide_edges_nearest_the_defect_in_the_clean_stack_eV": {"valence": -3.48, "conduction": 2.74}, "those_edges_as_the_layer_of_defects_shifts_them_eV": {"valence": -2.32, "conduction": 3.9}, "peaks_that_it_adds_in_that_gap": "none found", "bader_electrons_gained_by_the_electrode": -0.37, "bader_charges": {"F186": -0.88, "Si153": 3.4}, "their_changes_from_the_clean_stack": {"Si153": 0.03}, "spin_on_the_near_atoms_muB": 0.04, "shift_of_the_oxide's_bands_eV_by_distance_from_that_interface": {"5 Å": 1.04, "9 Å": 1.16, "12 Å": 0.93, "15 Å": 0.58, "17 Å": 0.32}}, "r²SCAN": {"oxide_edges_nearest_the_defect_in_the_clean_stack_eV": {"valence": -3.32, "conduction": 3.04}, "those_edges_as_the_layer_of_defects_shifts_them_eV": {"valence": -2.24, "conduction": 4.12}, "peaks_that_it_adds_in_that_gap": "none found", "bader_electrons_gained_by_the_electrode": -0.35, "bader_charges": {"F186": -0.87, "Si153": 3.37}, "their_changes_from_the_clean_stack": {"Si153": 0.04}, "spin_on_the_near_atoms_muB": 0.04, "shift_of_the_oxide's_bands_eV_by_distance_from_that_interface": {"5 Å": 0.99, "9 Å": 1.09, "12 Å": 0.88, "15 Å": 0.54, "17 Å": 0.3}}}, "run_times": ["search of the defect's forms with the learned potential PET-MAD, 2 runs (186 atoms): 441 to 498 s each on 16 vCPUs (AMD EPYC).", "relaxation with r²SCAN, 11 runs (185 to 186 atoms): 163 to 3,441 s each on 16 vCPUs (AMD EPYC, AMD EPYC 9755, Intel Xeon, Intel Xeon 6975P-C).", "single point with r²SCAN, 2 runs (185 atoms): 195 to 492 s each on 16 vCPUs (AMD EPYC).", "relaxations with a learned potential, and not DFT (186 atoms): 9 s on one shared H100.", "single point with r²SCAN, 2 runs (186 atoms): 27 to 28 s each on one H100.", "single point with HSE06, 2 runs (185 atoms): 45 to 1,002 s each on one H200.", "single point with HSE06, 2 runs (185 to 186 atoms): 47 to 65 s each on one H100.", "relaxation with HSE06, 3 runs (185 to 186 atoms): 26 to 42 s each on one H100.", "single point with LAK (185 atoms): 747 s on 16 vCPUs (AMD EPYC).", "single point with LAK (186 atoms): 34 s on one H100."]}